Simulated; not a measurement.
{"formula": "Cs3InP2", "space_group": "P-1", "property": "surface energy and band edges", "of": {"face": "(0 1 1)", "termination": "In, with P at 0.12 Å and 2 Cs at 0.31 Å beneath it as cut"}, "method": {"name": "r²SCAN+rVV10 on a slab", "program": "dft"}, "notes": ["The cut breaks 8.9 Cs–P (3.53 to 4.09 Å) and 2.2 In–P (2.54 to 2.62 Å) bonds per nm², for the two new faces together.", "The slab is bare and stoichiometric. A learned potential (PET-OMat) chose its cut and starting positions, from which r²SCAN+rVV10 relaxed it."], "caution": "Some of these results are doubtful; see the notes after them.", "values": {"surface_energy_J_per_m2": null, "ionisation_energy_eV": null, "electron_affinity_eV": null}, "structure": {"cell": {"a": 9.591, "b": 12.799, "c": 15.792, "alpha": 81.33, "beta": 81.81, "gamma": 70.79}, "sites": [["Cs", "2i", 0.0179, 0.1354, 0.4597], ["Cs", "2i", 0.0368, 0.1495, 0.9099], ["Cs", "2i", 0.0816, 0.5172, 0.1914], ["Cs", "2i", 0.1, 0.168, 0.1848], ["Cs", "2i", 0.2404, 0.2758, 0.6441], ["Cs", "2i", 0.2532, 0.8331, 0.265], ["Cs", "2i", 0.2674, 0.8165, 0.885], ["Cs", "2i", 0.2892, 0.5449, 0.7551], ["Cs", "2i", 0.3531, 0.2649, 0.3257], ["Cs", "2i", 0.3878, 0.6662, 0.5178], ["Cs", "2i", 0.4256, 0.5996, 0.0852], ["Cs", "2i", 0.4584, 0.0156, 0.7985], ["In", "2i", 0.1385, 0.5257, 0.4375], ["In", "2i", 0.1679, 0.3958, 0.9874], ["In", "2i", 0.3621, 0.9891, 0.5734], ["In", "2i", 0.4199, 0.1459, 0.9906], ["P", "2i", 0.037, 0.5797, 0.588], ["P", "2i", 0.103, 0.613, 0.9618], ["P", "2i", 0.1523, 0.9892, 0.6806], ["P", "2i", 0.3061, 0.2837, 0.8573], ["P", "2i", 0.3041, 0.9788, 0.0396], ["P", "2i", 0.3499, 0.5448, 0.3398], ["P", "2i", 0.3643, 0.2956, 0.0994], ["P", "2i", 0.4053, 0.9521, 0.417]], "relaxed_in": "r²SCAN+rVV10", "starting_structure": "a calculated one from the Materials Project", "slab": {"atoms": 96, "thickness_A": 20.1, "surface_cell": {"a": 9.59, "b": 18.77, "gamma": 84.0}}}, "ground_state": {"method": "r²SCAN+rVV10", "program": "dft", "energy_above_hull_meV_per_atom": 0, "magnetic_order": "none"}, "notes_on_the_results": {"notes": ["More than 3.5 Å below the face, neighbouring atoms move 0.6 Å against each other as the slab relaxes, so it may no longer be a piece of this crystal. So its figures are unreliable, and none is given as a value.", "The remaining notes are on the crystal's structure and ground state.", "At its size, the gap in r²SCAN+rVV10 is typically 20 to 40% too narrow, by our tests, and can be under half the real one."], "on_the_method": {"known_error": "None applies, since it gives no value."}}, "run_times": {"this_property": ["The learned potential PET-OMat, first guess at the structure, which DFT may not use (48 atoms): 16 s on 4 vCPUs (AMD EPYC).", "The learned potential PET-OMat, screening and relaxations of candidate slabs, 3 runs (at most 128 atoms): from 2.9 min (1 face) to 17 min (15 faces) on 16 vCPUs, summing to 23 min.", "r²SCAN+rVV10 relaxation in a fixed cell, 6 runs (cell with vacuum): from 79 s (96 atoms, 2 k-points, 9 steps) to 9.3 min (96 atoms, 4 k-points, 15 steps) on 16 vCPUs, summing to 24 min.", "r²SCAN+rVV10 single point, 16 runs: from 18 s (48 atoms, 4 k-points, cell with vacuum) to 9.2 min (192 atoms, 4 k-points, cell with vacuum) on 16 vCPUs, summing to 37 min.", "r²SCAN+rVV10 single point (192 atoms, 15 k-points, cell with vacuum): 15 min on 32 vCPUs (Intel Xeon).", "r²SCAN+rVV10 single point with band energies, 4 runs: from 8 s (48 atoms, 6 k-points, bands at 1 k-point) to 12 min (144 atoms, 6 k-points, bands at 14 k-points, cell with vacuum) on 16 vCPUs, summing to 15 min.", "HSE06 single point with band energies (48 atoms, 4 k-points, bands at 4 k-points): 84 s on 32 vCPUs (Intel Xeon).", "HSE06 single point, 2 runs (4 k-points, cell with vacuum): 1.9 min (48 atoms) and 19 min (96 atoms) on 16 vCPUs.", "Together these used 41 vCPU-hours.", "These runs were for 5 cuts of its faces together."]}}